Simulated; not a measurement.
{"stack_from_the_bottom_up": "NiSi(010) | TiN(001)", "subject": "The electrical resistance and the adhesion of a clean, sharp join of two conductors, as at the floor of a via in a chip's wiring.", "series": ["Sharp joins of NiSi and TiN (what changes is their faces or their orientation, and with those the strains of the match)", "Sharp joins with NiSi(010) (what changes is the other conductor, and with it the match of the lattices)", "Sharp joins with TiN(001) (what changes is the other conductor, and with it the match of the lattices)"], "method": {"structure": "Plane-wave PAW r²SCAN in our DFT code, at 0 K, with a smooth cutoff centred on 510 eV and no spin–orbit coupling. The slab has 300 atoms and 143 Å², with vacuum beyond it and a dipole correction. Its crystals share one plane lattice, at which each bulk was relaxed along the normal. Each lead's outer planes keep that bulk's spacing, and the upper ones move as one block. The rest was relaxed with 8 k-points in the plane and 0.2 eV of Gaussian smearing, without spin.", "search": "The learned potentials PET-MAD-XS and PET-MAD proposed forms, in 855 relaxations and short anneals. Those varied each crystal's translation and twin, and the number of each lead's atoms at its face (by whole formula units), which come from or go to its bulk. The first, independent searches ended 0.00 and 0.06 J/m² over PET-MAD's lowest, and others went on from their forms, so a lower one may well exist. r²SCAN relaxed 6 forms, and the lowest that kept both leads' crystals whole is given. The faces, their terminations and orientation, and the repeat were chosen, and not searched. The interfaces were kept sharp, so mixing and reaction weren't tried.", "resistance": "Landauer transmission at zero bias between two semi-infinite perfect crystals, from plane-wave PAW DFT in our DFT code, in r²SCAN, PBEsol and LAK (the meta-GGA of Lebeda, Aschebrock and Kümmel), all on one structure. The junction's potential comes from a slab of 580 atoms, with about 15 Å or more of each crystal, k-points that span 38 Å or more, a Gaussian smearing of 0.1 eV and no search for lower electronic states. Each crystal's potential comes from a bulk run of its own. The plane waves fade out smoothly around 510 eV in r²SCAN, 480 eV in PBEsol and 570 eV in LAK. The conductance per area, G, is averaged over the electrons' energies at 300 K, with the atoms at rest, and is summed over 34 inequivalent k-points in r²SCAN, on a fixed mesh of 8×8. With G₁ and G₂ the perfect crystals' ballistic conductances, the specific resistance is 1/G − (1/G₁ + 1/G₂)/2, a formula that takes the arriving electrons' directions to be randomised. 1 fΩ m² is 10⁻¹⁵ Ω m².", "adhesion": "The work of adhesion parts two materials. A bare lead is left with a perfect, pure face, for which any atoms come from or go to its bulk. Each half keeps the stack's plane lattice, and was shaken and relaxed by r²SCAN, with no search for reconstructions. The energies are single points with 12 k-points and 0.15 eV of smearing, extrapolated to none, each with a search for lower electronic states, which tries other magnetic orders in r²SCAN only. PBEsol and RPBE use r²SCAN's structures, scaled evenly to their own mean volume of the two leads."}, "checks_and_errors": {"resistance": "This method missed its lab check. On sharp joins of 27 pairs of elemental metals, the main method differed from the resistances measured in cold, mostly sputtered multilayers by a factor of 1.8 on average, with 16 too high, and several off by over threefold. A magnet counted by a quarter of the sum of its two spins' resistances. Without the 4 pairs that mix most in those samples the mean factor was 1.6. Where two pairs' measurements differ by over 75%, it ordered them rightly 83% of the time. Through a layer of h-BN it was many orders of magnitude under the one measurement, whose transferred sheet may not have been in clean contact. We found no usable measurement for a conducting liner, a residue or a compound's join. As a second code, SIESTA with TBtrans repeated 88 of our smaller junctions in PBEsol, on the same structures and by the same formula. Of those, 53 had a liner or residue, and 81 were drawn at random. It gave no result on 2 more. It hadn't finished 2 more. Our DFT code's whole resistance differed from SIESTA's by a median 1.9%, and by at most 17%.", "adhesion": "Works of adhesion missed our lab check, on 12 similar pairs, nearly all with Cu. Clean cells at 0 K differed from the measurements, most of which were made hot, by 99% of their size on average (10 too high).", "our_tests_of_these_stacks": "In 12 stacks, longer leads with refined k-points moved the resistance by under 4%, but by 9% through graphene. In eight, denser k-points moved the work by under 1%. Relaxing 4 Å more of each lead moved the work by up to 3%, and the resistance by up to 4% in six joins and by 5, 9 and 21% through three crystalline films. In 12 joins drawn at random, a search of twice the effort from another seed found a form over 0.01 J/m² lower once, by 0.02 J/m². Another orientation can change both values far more. ", "limits": "A real join is often rough, mixed or contaminated. A small repeat has no widely spaced misfit dislocations, and fixes the crystals' orientation and strain."}, "layers_in_r²SCAN": {"lower NiSi": {"crystal": "MnP type", "axes_of_its_indices_A": [5.1, 3.3, 5.6], "surface_cells": 5, "principal_strains_in_the_plane_percent": [2.4, -2.0], "strain_along_the_normal_percent": -0.4}, "upper TiN": {"crystal": "rock salt", "surface_cells": 16, "principal_strains_in_the_plane_percent": [2.0, -2.3], "strain_along_the_normal_percent": 0.1, "least_angle_between_its_closest_rows_of_metal_or_Si_atoms_and_those_of_the_crystal_below_deg": 3}, "atoms_added_to_the_lower_and_the_upper_lead's_perfect_face": [0, 0]}, "resistance": {"by_method": {"r²SCAN": {"specific_resistance_fOhm_m2": 2.44, "conductance_per_fOhm_m2": 0.266, "perfect_crystal's_ballistic_conductance_per_fOhm_m2": {"lower NiSi": 0.569, "upper TiN": 1.13}, "percent_of_channels_reflected": {"lower NiSi": 53.2, "upper TiN": 76.4}, "percent_that_must_reflect_for_want_of_a_channel_at_the_same_wavevector_of_this_cell": {"lower NiSi": 0.0, "upper TiN": 50.0}, "change_in_the_resistance_on_every_other_k_point_percent": -0.2}, "PBEsol": {"specific_resistance_fOhm_m2": 2.31, "conductance_per_fOhm_m2": 0.2759, "perfect_crystal's_ballistic_conductance_per_fOhm_m2": {"lower NiSi": 0.578, "upper TiN": 1.12}, "percent_of_channels_reflected": {"lower NiSi": 52.3, "upper TiN": 75.4}, "percent_that_must_reflect_for_want_of_a_channel_at_the_same_wavevector_of_this_cell": {"lower NiSi": 0.0, "upper TiN": 48.0}, "change_in_the_resistance_on_every_other_k_point_percent": -0.3}, "LAK": {"specific_resistance_fOhm_m2": 2.52, "conductance_per_fOhm_m2": 0.2596, "perfect_crystal's_ballistic_conductance_per_fOhm_m2": {"lower NiSi": 0.564, "upper TiN": 1.13}, "percent_of_channels_reflected": {"lower NiSi": 53.9, "upper TiN": 77.1}, "percent_that_must_reflect_for_want_of_a_channel_at_the_same_wavevector_of_this_cell": {"lower NiSi": 0.0, "upper TiN": 50.0}, "change_in_the_resistance_on_every_other_k_point_percent": -0.4}}, "range_across_methods_as_percent_of_their_mean": 8.6, "what_it_adds_to_a_via_of_10_by_10_nm_in_r²SCAN_ohm": 24.4, "specific_resistance_if_the_join_scattered_every_electron_at_random_from_r²SCAN's_leads_fOhm_m2": 1.32}, "adhesion": {"lower NiSi | upper TiN": {"work_of_adhesion_J_m2": {"r²SCAN": 1.25, "PBEsol": 1.39, "RPBE": 0.74}, "work_functions_of_the_parted_faces_in_r²SCAN_eV": {"lower half": 4.83, "upper half": 2.76}}}, "other_low_forms": [{"r²SCAN_energy_over_the_given_form_J_m2": 0.023, "r²SCAN_specific_resistance_fOhm_m2": 2.45}], "with_copper_for_comparison": {"Cu(111) | NiSi(010)": {"specific_resistance_fOhm_m2": {"r²SCAN": 0.787, "PBEsol": 0.759, "LAK": 0.808}, "work_of_adhesion_J_m2": {"r²SCAN": 2.72, "PBEsol": 2.91, "RPBE": 2.0}}, "TiN(001) | Cu(111)": {"specific_resistance_fOhm_m2": {"r²SCAN": 1.51, "PBEsol": 1.48, "LAK": 1.51}, "work_of_adhesion_J_m2": {"r²SCAN": 1.32, "PBEsol": 1.43, "RPBE": 0.7}}}, "bonds_and_charges_in_r²SCAN": {"lower NiSi | upper TiN": {"spacing_of_the_two_first_layers_A": 2.28, "their_ranges_of_heights_A": [0.92, 0.31], "pairs_of_the_two_materials": {"Si-N": {"shortest_A": 1.86, "within_2.18_A": {"per_nm2": 2.8, "mean_A": 1.89}}, "Si-Ti": {"shortest_A": 2.61, "within_3.07_A": {"per_nm2": 12.6, "mean_A": 2.79}}, "Ni-N": {"shortest_A": 1.89, "within_2.41_A": {"per_nm2": 4.2, "mean_A": 2.01}}, "Ni-Ti": {"shortest_A": 2.59, "within_3.3_A": {"per_nm2": 17.5, "mean_A": 2.84}}}, "atoms_at_the_interface": {"lower NiSi": {"Si": {"atoms": 10, "mean_bader_charge_e": 0.41}, "Ni": {"atoms": 10, "mean_bader_charge_e": -0.44}}, "upper TiN": {"Ti": {"atoms": 16, "mean_bader_charge_e": 1.8}, "N": {"atoms": 16, "mean_bader_charge_e": -1.8}}}}, "the leads' deeper relaxed planes": {"lower NiSi": {"Si": {"atoms": 30, "mean_bader_charge_e": 0.55}, "Ni": {"atoms": 30, "mean_bader_charge_e": -0.54}}, "upper TiN": {"Ti": {"atoms": 32, "mean_bader_charge_e": 1.82}, "N": {"atoms": 32, "mean_bader_charge_e": -1.82}}}, "net_bader_charge_e_per_nm2": {"lower NiSi": 0.1, "upper TiN": -0.1}}, "structure": {"about": "The relaxed slab. Its first 60 atoms and its next 64 are perfect crystal, which the lower and the upper lead continue.", "cell_A": [[11.8059, 0.0, 0.0], [0.4212, 12.0991, 0.0], [0.0, 0.0, 34.0]], "atoms_A": [["Si", 8.606, 3.068, 9.832], ["Si", 11.135, 7.907, 9.832], ["Si", 1.438, 0.648, 9.832], ["Si", 3.968, 5.487, 9.832], ["Si", 6.497, 10.327, 9.832], ["Si", 10.085, 0.252, 9.832], ["Si", 0.809, 5.091, 9.832], ["Si", 3.338, 9.931, 9.832], ["Si", 5.447, 2.672, 9.832], ["Si", 7.976, 7.511, 9.832], ["Ni", 6.287, 0.565, 9.832], ["Ni", 8.817, 5.405, 9.832], ["Ni", 11.347, 10.244, 9.832], ["Ni", 1.649, 2.985, 9.832], ["Ni", 4.179, 7.824, 9.832], ["Ni", 8.707, 10.843, 9.832], ["Ni", 10.816, 3.583, 9.832], ["Ni", 1.54, 8.423, 9.832], ["Ni", 3.648, 1.163, 9.832], ["Ni", 6.178, 6.003, 9.832], ["Si", 8.004, 0.302, 8.166], ["Si", 10.534, 5.142, 8.166], ["Si", 1.258, 9.982, 8.166], ["Si", 3.366, 2.722, 8.166], ["Si", 5.896, 7.562, 8.166], ["Si", 9.905, 9.586, 8.166], ["Si", 0.207, 2.326, 8.166], ["Si", 2.737, 7.166, 8.166], ["Si", 5.266, 12.006, 8.166], ["Si", 7.375, 4.746, 8.166], ["Ni", 9.803, 1.811, 8.166], ["Ni", 0.527, 6.65, 8.166], ["Ni", 3.056, 11.49, 8.166], ["Ni", 5.165, 4.231, 8.166], ["Ni", 7.695, 9.07, 8.166], ["Ni", -0.004, -0.011, 8.166], ["Ni", 2.526, 4.829, 8.166], ["Ni", 5.055, 9.669, 8.166], ["Ni", 7.164, 2.409, 8.166], ["Ni", 9.693, 7.249, 8.166], ["Si", 8.606, 3.068, 6.5], ["Si", 11.135, 7.907, 6.5], ["Si", 1.438, 0.648, 6.5], ["Si", 3.968, 5.487, 6.5], ["Si", 6.497, 10.327, 6.5], ["Si", 10.085, 0.252, 6.5], ["Si", 0.809, 5.091, 6.5], ["Si", 3.338, 9.931, 6.5], ["Si", 5.447, 2.672, 6.5], ["Si", 7.976, 7.511, 6.5], ["Ni", 6.287, 0.565, 6.5], ["Ni", 8.817, 5.405, 6.5], ["Ni", 11.347, 10.244, 6.5], ["Ni", 1.649, 2.985, 6.5], ["Ni", 4.179, 7.824, 6.5], ["Ni", 8.707, 10.843, 6.5], ["Ni", 10.816, 3.583, 6.5], ["Ni", 1.54, 8.423, 6.5], ["Ni", 3.648, 1.163, 6.5], ["Ni", 6.178, 6.003, 6.5], ["Ti", 4.765, 6.67, 25.145], ["Ti", 7.717, 6.67, 25.145], ["Ti", 10.668, 6.67, 25.145], ["Ti", 1.814, 6.67, 25.145], ["Ti", 4.66, 3.645, 25.145], ["Ti", 7.611, 3.645, 25.145], ["Ti", 10.563, 3.645, 25.145], ["Ti", 1.708, 3.645, 25.145], ["Ti", 4.555, 0.621, 25.145], ["Ti", 7.506, 0.621, 25.145], ["Ti", 10.458, 0.621, 25.145], ["Ti", 1.603, 0.621, 25.145], ["Ti", 4.87, 9.695, 25.145], ["Ti", 7.822, 9.695, 25.145], ["Ti", 10.773, 9.695, 25.145], ["Ti", 1.919, 9.695, 25.145], ["N", 6.188, 5.158, 25.145], ["N", 9.14, 5.158, 25.145], ["N", 0.285, 5.158, 25.145], ["N", 3.237, 5.158, 25.145], ["N", 6.083, 2.133, 25.145], ["N", 9.034, 2.133, 25.145], ["N", 0.18, 2.133, 25.145], ["N", 3.131, 2.133, 25.145], ["N", 6.399, 11.207, 25.145], ["N", 9.35, 11.207, 25.145], ["N", 0.496, 11.207, 25.145], ["N", 3.447, 11.207, 25.145], ["N", 6.294, 8.183, 25.145], ["N", 9.245, 8.183, 25.145], ["N", 0.391, 8.183, 25.145], ["N", 3.342, 8.183, 25.145], ["Ti", 6.188, 5.158, 27.263], ["Ti", 9.14, 5.158, 27.263], ["Ti", 0.285, 5.158, 27.263], ["Ti", 3.237, 5.158, 27.263], ["Ti", 6.083, 2.133, 27.263], ["Ti", 9.034, 2.133, 27.263], ["Ti", 0.18, 2.133, 27.263], ["Ti", 3.131, 2.133, 27.263], ["Ti", 6.399, 11.207, 27.263], ["Ti", 9.35, 11.207, 27.263], ["Ti", 0.496, 11.207, 27.263], ["Ti", 3.447, 11.207, 27.263], ["Ti", 6.294, 8.183, 27.263], ["Ti", 9.245, 8.183, 27.263], ["Ti", 0.391, 8.183, 27.263], ["Ti", 3.342, 8.183, 27.263], ["N", 7.611, 3.645, 27.263], ["N", 10.563, 3.645, 27.263], ["N", 1.708, 3.645, 27.263], ["N", 4.66, 3.645, 27.263], ["N", 7.506, 0.621, 27.263], ["N", 10.458, 0.621, 27.263], ["N", 1.603, 0.621, 27.263], ["N", 4.555, 0.621, 27.263], ["N", 7.822, 9.695, 27.263], ["N", 10.773, 9.695, 27.263], ["N", 1.919, 9.695, 27.263], ["N", 4.87, 9.695, 27.263], ["N", 7.717, 6.67, 27.263], ["N", 10.668, 6.67, 27.263], ["N", 1.814, 6.67, 27.263], ["N", 4.765, 6.67, 27.263], ["Si", 8.533, 3.142, 16.291], ["Si", 0.345, 8.371, 16.124], ["Si", 1.801, 0.765, 16.746], ["Si", 4.057, 5.636, 16.368], ["Si", 8.179, 9.704, 16.995], ["Si", 10.181, 0.113, 16.788], ["Si", 0.671, 5.044, 16.173], ["Si", 4.795, 9.923, 16.947], ["Si", 5.536, 2.104, 16.223], ["Si", 7.994, 7.442, 16.297], ["Ni", 6.653, 11.017, 16.121], ["Ni", 8.777, 5.373, 16.111], ["Ni", 10.523, 9.85, 17.019], ["Ni", 1.634, 3.036, 16.583], ["Ni", 4.207, 7.908, 16.162], ["Ni", 7.782, 0.987, 16.838], ["Ni", 10.731, 3.721, 16.708], ["Ni", 1.907, 6.782, 16.897], ["Ni", 4.149, 0.238, 16.867], ["Ni", 6.233, 6.028, 16.096], ["Si", 7.701, 0.1, 14.753], ["Si", 10.525, 5.123, 14.765], ["Si", 1.238, 10.023, 14.773], ["Si", 3.3, 2.618, 15.003], ["Si", 5.95, 7.733, 14.724], ["Si", 10.034, 9.598, 14.826], ["Si", 0.121, 2.407, 15.014], ["Si", 2.696, 7.158, 14.718], ["Si", 4.774, 0.012, 14.682], ["Si", 7.272, 4.599, 14.71], ["Ni", 9.788, 1.633, 15.083], ["Ni", 0.51, 6.646, 14.615], ["Ni", 2.972, 11.507, 14.96], ["Ni", 5.081, 4.089, 14.884], ["Ni", 7.792, 9.147, 14.64], ["Ni", 0.06, 0.084, 15.152], ["Ni", 2.533, 4.769, 14.821], ["Ni", 5.014, 9.777, 14.615], ["Ni", 7.161, 2.312, 14.639], ["Ni", 9.753, 7.296, 14.727], ["Si", 8.679, 2.995, 13.14], ["Si", 11.151, 7.991, 13.118], ["Si", 1.359, 0.596, 13.283], ["Si", 3.964, 5.461, 13.181], ["Si", 6.555, 10.415, 13.131], ["Si", 10.129, 0.289, 13.262], ["Si", 0.835, 5.001, 13.111], ["Si", 3.266, 9.989, 13.209], ["Si", 5.362, 2.668, 13.132], ["Si", 8.021, 7.468, 13.142], ["Ni", 6.252, 0.613, 12.977], ["Ni", 8.823, 5.347, 13.157], ["Ni", 11.405, 10.302, 13.136], ["Ni", 1.608, 2.913, 13.199], ["Ni", 4.165, 7.838, 13.145], ["Ni", 8.817, 10.854, 13.114], ["Ni", 10.849, 3.521, 13.12], ["Ni", 1.57, 8.421, 13.042], ["Ni", 3.543, 1.192, 13.175], ["Ni", 6.173, 6.002, 13.179], ["Si", 8.053, 0.317, 11.475], ["Si", 10.531, 5.131, 11.49], ["Si", 1.262, 10.018, 11.458], ["Si", 3.329, 2.713, 11.492], ["Si", 5.884, 7.566, 11.503], ["Si", 9.927, 9.586, 11.474], ["Si", 0.23, 2.298, 11.485], ["Si", 2.753, 7.139, 11.474], ["Si", 5.198, 11.997, 11.452], ["Si", 7.365, 4.74, 11.499], ["Ni", 9.821, 1.804, 11.488], ["Ni", 0.519, 6.632, 11.509], ["Ni", 3.009, 11.515, 11.496], ["Ni", 5.146, 4.236, 11.486], ["Ni", 7.704, 9.066, 11.518], ["Ni", 11.791, 0.01, 11.514], ["Ni", 2.527, 4.815, 11.487], ["Ni", 5.043, 9.682, 11.533], ["Ni", 7.162, 2.424, 11.481], ["Ni", 9.697, 7.245, 11.491], ["Ti", 0.496, 11.128, 18.851], ["Ti", 3.366, 11.163, 18.856], ["Ti", 6.435, 11.299, 18.685], ["Ti", 9.349, 11.251, 18.87], ["Ti", 0.402, 8.209, 18.796], ["Ti", 3.312, 8.177, 18.749], ["Ti", 6.256, 8.028, 18.792], ["Ti", 9.271, 8.072, 18.82], ["Ti", 0.264, 5.183, 18.803], ["Ti", 3.238, 5.14, 18.831], ["Ti", 6.159, 5.118, 18.83], ["Ti", 9.109, 5.157, 18.786], ["Ti", 0.215, 2.19, 18.791], ["Ti", 3.209, 2.184, 18.808], ["Ti", 6.103, 2.187, 18.785], ["Ti", 9.042, 2.207, 18.826], ["N", 1.909, 9.688, 18.788], ["N", 4.899, 9.706, 18.793], ["N", 7.823, 9.687, 18.825], ["N", 10.765, 9.68, 18.888], ["N", 1.826, 6.677, 18.829], ["N", 4.762, 6.672, 18.907], ["N", 7.704, 6.639, 18.896], ["N", 10.67, 6.66, 18.805], ["N", 1.739, 3.642, 18.724], ["N", 4.651, 3.652, 18.84], ["N", 7.591, 3.673, 18.831], ["N", 10.588, 3.652, 18.742], ["N", 1.565, 0.579, 18.631], ["N", 4.552, 0.615, 18.794], ["N", 7.516, 0.659, 18.769], ["N", 10.483, 0.646, 18.594], ["Ti", 1.917, 9.678, 20.929], ["Ti", 4.881, 9.696, 20.862], ["Ti", 7.817, 9.711, 20.87], ["Ti", 10.764, 9.68, 20.927], ["Ti", 1.812, 6.668, 20.921], ["Ti", 4.75, 6.677, 20.934], ["Ti", 7.712, 6.659, 20.937], ["Ti", 10.679, 6.655, 20.928], ["Ti", 1.704, 3.652, 20.9], ["Ti", 4.657, 3.633, 20.932], ["Ti", 7.62, 3.642, 20.93], ["Ti", 10.57, 3.651, 20.906], ["Ti", 1.603, 0.624, 20.863], ["Ti", 4.573, 0.614, 20.899], ["Ti", 7.497, 0.632, 20.92], ["Ti", 10.458, 0.631, 20.857], ["N", 3.343, 8.187, 20.891], ["N", 6.293, 8.177, 20.891], ["N", 9.24, 8.174, 20.905], ["N", 0.389, 8.175, 20.908], ["N", 3.24, 5.156, 20.921], ["N", 6.182, 5.154, 20.91], ["N", 9.143, 5.154, 20.889], ["N", 0.295, 5.159, 20.891], ["N", 3.132, 2.127, 20.866], ["N", 6.08, 2.139, 20.911], ["N", 9.038, 2.143, 20.889], ["N", 0.187, 2.136, 20.85], ["N", 3.45, 11.205, 20.901], ["N", 6.403, 11.212, 20.87], ["N", 9.354, 11.217, 20.92], ["N", 0.49, 11.205, 20.879], ["Ti", 3.345, 8.191, 23.039], ["Ti", 6.293, 8.183, 23.033], ["Ti", 9.239, 8.177, 23.036], ["Ti", 0.393, 8.183, 23.035], ["Ti", 3.238, 5.158, 23.038], ["Ti", 6.193, 5.158, 23.032], ["Ti", 9.141, 5.158, 23.025], ["Ti", 0.281, 5.151, 23.011], ["Ti", 3.126, 2.124, 23.007], ["Ti", 6.08, 2.13, 23.03], ["Ti", 9.04, 2.138, 23.007], ["Ti", 0.185, 2.131, 22.995], ["Ti", 3.445, 11.206, 23.012], ["Ti", 6.396, 11.204, 23.038], ["Ti", 9.35, 11.213, 23.026], ["Ti", 0.503, 11.218, 22.999], ["N", 4.764, 6.671, 23.044], ["N", 7.717, 6.668, 23.045], ["N", 10.668, 6.669, 23.042], ["N", 1.813, 6.671, 23.025], ["N", 4.658, 3.643, 23.043], ["N", 7.611, 3.644, 23.041], ["N", 10.566, 3.645, 23.017], ["N", 1.711, 3.645, 23.02], ["N", 4.554, 0.617, 23.014], ["N", 7.506, 0.622, 23.021], ["N", 10.46, 0.624, 23.002], ["N", 1.604, 0.621, 23.0], ["N", 4.873, 9.698, 23.012], ["N", 7.821, 9.696, 23.014], ["N", 10.772, 9.695, 23.026], ["N", 1.918, 9.695, 23.037]]}, "run_times": ["r²SCAN relaxation of a bulk crystal, in our DFT code, 2 runs (2 to 8 atoms): 6 to 35 s each on 8 vCPUs (AMD EPYC).", "r²SCAN relaxation of the bulk crystals on their common plane lattice, in our DFT code (8 atoms): 52 s on 16 vCPUs (AMD EPYC).", "search for the stack's forms with the learned potentials PET-MAD-XS and PET-MAD, 4 runs (300 to 302 atoms): 1,490 to 3,003 s each on 32 vCPUs (AMD EPYC).", "r²SCAN relaxation of the stack, in our DFT code, 6 runs (298 to 304 atoms): 1,376 to 9,609 s each on 60 vCPUs (AMD EPYC, Intel Xeon).", "r²SCAN single point of a strained bulk crystal, in our DFT code, 2 runs (2 to 8 atoms): 44 to 90 s each on 16 vCPUs (AMD EPYC).", "r²SCAN single point, in our DFT code, 4 runs (140 to 300 atoms): 60 to 147 s each on one H100.", "r²SCAN relaxation of one of the parted halves, in our DFT code, 2 runs (140 to 160 atoms): 15 to 21 s each on one H100.", "PBEsol relaxation of a bulk crystal, in our DFT code, 2 runs (2 to 8 atoms): 9 to 32 s each on 16 vCPUs (AMD EPYC).", "PBEsol single point, in our DFT code, 3 runs (140 to 300 atoms): 34 to 86 s each on one H100.", "RPBE relaxation of a bulk crystal, in our DFT code, 2 runs (2 to 8 atoms): 12 to 27 s each on 16 vCPUs (AMD EPYC).", "RPBE single point, in our DFT code, 3 runs (140 to 300 atoms): 41 to 86 s each on one H100.", "r²SCAN transmission in our DFT code, 2 runs (580 atoms): 481 to 485 s each on one H100.", "PBEsol transmission in our DFT code (580 atoms): 429 s on one H100.", "LAK transmission in our DFT code (580 atoms): 618 s on one H100."]}